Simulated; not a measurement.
{"formula": "TaON", "space_group": "P2_1/c", "property": "point defect", "of": {"defect": "S on N's site"}, "method": {"name": "HSE06 supercell at one k-point, with the atoms relaxed from where r²SCAN left them after a search in PBEsol, and corrected for its size, with r²SCAN's changes of energy in a larger supercell of 192 atoms", "program": "VASP 6.6.1, with our DFT code for the band gap and the permittivities, and pydefect 0.10.1 for the correction", "known_error": "Twenty donors' levels were 0.13 eV from measured ones on average, but the eight deeper than 0.1 eV were 0.3 off and the worst 1.2; those tests had no larger supercell and no relaxation in the hybrid."}, "notes": ["Charges from +1 to −1 were calculated, in a supercell of 96 atoms whose images lie 10.4 Å apart. There, at one mean-value k-point, away from Γ, VASP relaxed 14 defect structures with PBEsol, and then, with r²SCAN, the best at each charge that the defect held. A relaxation stops, often at its first step in the second functional, once it is predicted to gain under 4 meV more in the first or 8 meV in the second, and that gain is counted. One that runs out of steps may have up to 50 meV left. The size correction (after Kumagai and Oba) uses a static permittivity of 19 to 33 by axis.", "Only the nearest neighbours are listed, so longer bonds may be left out.", "In such a compound of Ta, HSE06's gap may be too wide as well as too narrow, and the levels' depths err with it.", "The remaining notes are on the crystal's structure and ground state.", "The gap in r²SCAN is typically 20 to 30% too narrow, by our tests."], "caution": "Some of these results are doubtful; see the notes after them.", "structure": {"cell": {"a": 4.972, "b": 5.035, "c": 5.186, "beta": 99.64}, "sites": [["Ta", "4e", 0.207, 0.0453, 0.2839], ["O", "4e", 0.4378, 0.1742, 0.653], ["N", "4e", 0.0557, 0.744, 0.5211]], "relaxed_in": "r²SCAN", "starting_structure": "a measured one from the Crystallography Open Database"}, "values": {"host_band_gap_eV": 3.15, "stable_charges": [1, 0], "further_charges_may_be_stable": true, "transition_levels": [{"charges": "+1/0", "above_valence_band_eV": null, "below_conduction_band_eV": null}]}, "ground_state": {"method": "r²SCAN", "program": "our DFT code", "energy_above_hull_meV_per_atom": 0, "magnetic_order": "none"}, "notes_on_the_results": {"notes": ["VASP then relaxed the perfect cell and two of the defect's structures in HSE06, on the same lattice. The perfect cell's atoms moved by up to 0.01 Å, which gained 0.03 eV, and the defect's structures were given the same moves beforehand. The valence-band top is the perfect cell's highest level, moved by r²SCAN's step from its k-point to the true top. The gap of 3.15 eV is HSE06's by our DFT code on r²SCAN's structure, plus the 0.03 eV by which relaxing widened it at the cell's k-point. These values leave out spin–orbit coupling, which hardly changes the ground state's gap.", "A carrier is widely spread in the hybrid. In so small a cell its exchange with itself and the size correction then make its level too deep, so that isn't settled.", "With r²SCAN, VASP also relaxed the states that are stable or nearly so in a larger supercell, of 192 atoms whose images lie 13.1 Å apart, and corrected them likewise. That changed their energies by 0.00 eV at +1 and −0.02 eV at 0. HSE06 wasn't run in that cell, and its energies at those charges are given the same changes.", "As the Fermi level rises through the gap, the defect's charge goes from +1 to 0. (+1/0) isn't settled, and came out 3.04 eV above the valence-band top and 0.11 eV below the conduction-band bottom. No negative state was found to be stable in the gap (but no starting structure put a second electron into the first one's distortion).", "Counting from the valence-band top, the study from r²SCAN's energies, in HSE06's gap of 3.12 eV on r²SCAN's structure, has (+1/0) at 3.00 eV. That study's energy at a charge of 0 isn't plain r²SCAN's, whose self-interaction tends to spread a carrier. The trapped electron's energy is taken from its orbital, as calculated in the same structure without that carrier. Not all of that study's levels are settled.", "At a charge of +1, it has 4 Ta at 2.29 to 2.39 Å, 4 N at 2.56 to 2.70 Å and 3 O at 2.67 to 2.71 Å, where N had 4 Ta at 2.05 to 2.17 Å, 3 O at 2.49 to 2.85 Å and 4 N at 2.51 to 2.64 Å, and lies 0.3 Å off the site. At a charge of 0, with one unpaired electron and 52% of the atoms' spin on two Ta, it has 4 Ta at 2.30 to 2.39 Å, 4 N at 2.57 to 2.72 Å and 3 O at 2.67 to 2.72 Å, where N had 4 Ta at 2.05 to 2.17 Å, 3 O at 2.49 to 2.85 Å and 4 N at 2.51 to 2.64 Å, and lies 0.3 Å off the site.", "The defect's own relaxation in HSE06 gained 0.01 eV at +1 and 0.03 eV at 0. At a charge of 0 a carrier has a wide orbital, which in so small a cell gains up to 0.13 eV too much by exchange with itself, so it may be bound that much less.", "At a charge of −1 the extra electrons spread widely from each of the search's usual starting structures that settled in PBEsol, whose conduction band lies too low. So four distorted starting structures were relaxed again at a k-point where that band lies 0.30 eV higher. None gave a settled structure with those electrons localised in the gap. A DX centre isn't ruled out.", "The remaining notes are on the crystal's structure and ground state.", "Only estimates put some other structures of this formula higher, so one may still be lower. They rest partly on a stored DFT result in ABINIT's r²SCAN, shifted by a fit to the scale of our DFT code's r²SCAN, and partly on a structure that a learned potential relaxed, and DFT didn't."]}, "run_times": {"this_property": ["Our DFT code, r²SCAN single point (12 atoms, 80 k-points): 8 s on 4 vCPUs (AMD EPYC).", "Our DFT code, HSE06 single point with band energies (12 atoms, 80 k-points, bands at 5 k-points): 49 s on 16 vCPUs (AMD EPYC).", "Our DFT code, r²SCAN single point with band energies (12 atoms, 160 k-points, bands at 4 k-points): 14 s on 4 vCPUs (AMD EPYC).", "Our DFT code, r²SCAN DFPT Γ-point phonons, permittivity and Born charges with their ground state (12 atoms, 120 k-points, further k-points of its own for the field's response): 18 s on 16 vCPUs (AMD EPYC).", "pydefect, finite-size charge corrections, 22 runs: 2 to 4 s each on 4 vCPUs (AMD EPYC), summing to 58 s.", "Its runs, timed or not, include those on the perfect crystal, and the semilocal search for the defect's structures."]}}